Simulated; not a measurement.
{"formula": "Sc4NiIrCu2", "space_group": "R-3m", "property": "Mössbauer parameters", "of": {"nucleus": "193Ir"}, "method": {"name": "r²SCAN", "program": "dft", "known_error": "These runs use's own PAW data, which differ from the ground state's."}, "notes": ["Spin–orbit coupling is left out, which can move the gradients at and beside Ir. In our tests it moved some heavy elements' by next to nothing, and Bi's in Bi₂Se₃ by over half."], "values": {"sites": {"Ir": {"isomer_shift_mm_per_s": 2.14, "quadrupole_splitting_mm_per_s": -0.31, "Vzz_1e21_V_per_m2": -2.01, "asymmetry": 0, "Vzz_axis": "along c (towards a neighbouring Sc)"}}}, "structure": {"cell": {"a": 4.535, "c": 22.247}, "sites": [["Sc", "6c", 0, 0, 0.1242], ["Sc", "6c", 0, 0, 0.3743], ["Ni", "3a", 0, 0, 0], ["Ir", "3b", 0, 0, 0.5], ["Cu", "6c", 0, 0, 0.2489]], "relaxed_in": "r²SCAN", "starting_structure": "a calculated one from the Alexandria database"}, "ground_state": {"method": "r²SCAN", "program": "dft", "energy_above_hull_meV_per_atom": 6, "magnetic_order": "none"}, "notes_on_the_results": {"notes": ["The parameters are for atoms at rest. Velocities are for the γ ray of 73 keV. The splitting has the sign of eQVzz, for the ground level's tabulated quadrupole moment Q of +751 mb (Stone, IAEA, INDC(NDS)-0833, 2021).", "At Ir, a coarser mesh of k-points changes the quadrupole splitting by 0.02 mm/s.", "By Löwdin's projections in the DFT code, Ir's d orbitals hold 8.18 electrons, and dxy + dx²−y² − (dxz + dyz)/2 − dz² is +0.01, with z along the axis of Vzz. These counts move charge from anions to cations, so they compare only between sites with like neighbours, and to about 0.03 electron. A positive imbalance makes Vzz more positive, but uneven p orbitals, which aren't counted, often outweigh it.", "The isomer shift is against Ir metal, from the density at the nucleus by a straight line that is fitted to the measured shifts of 7 sites. So few sites make the known error itself unsure, and five of them are complex ions, which we calculated in salts of our own choice."]}, "run_times": {"this_property": ["r²SCAN single point with electric field gradients (8 atoms, 2,916 k-points): 2.2 min on 4 vCPUs (Intel Xeon).", "r²SCAN single point with electric field gradients on a coarser k-mesh as a check (8 atoms, 1,372 k-points): 29 s on 4 vCPUs (Intel Xeon).", "r²SCAN single point (8 atoms, 864 k-points): 38 s on 4 vCPUs (AMD EPYC).", "Together these used 13 vCPU-minutes."]}}